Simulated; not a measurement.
{"step": "Ru(CH2C(CH)CH2)(CO)3* → Ru(CO)3* + CH2C(CH)CH2*", "face": "RuAl(100)", "about": "Part of a network of reactions for the thermal atomic layer deposition of RuAl on itself. The slab was cut from the crystal at rev-vdW-DF2's lattice (a = 2.993 Å), and is 8.8 Å thick, with its lowest 57% of atoms held and Al outermost. In rev-vdW-DF2 it had the lowest surface energy of 8 endings of 5 low-index faces that aren't polar, each in its smallest cell, at chemical potentials midway between those of the film's equilibria with its two neighbouring solids. In rev-vdW-DF2's tests of this slab with Cl, CO and an adatom, a finer k-mesh than the energies' moved an energy of adsorption by up to 0.02 eV (0.9%), a wider cell (where the site was the same) by 0.02 eV (0.9%), and more held layers by 0.02 eV (1.2%), where the percentages are of those energies' mean size.", "method": "Plane-wave PAW DFT in our DFT code. rev-vdW-DF2 made the structures and vibrations, from starts that learned potentials proposed, and r²SCAN+rVV10, optB88-vdW and RPBE are single points on those structures. optB88-vdW is close kin to rev-vdW-DF2, so their agreement shows little, and RPBE has no dispersion, so it binds large fragments too weakly. A star marks what is adsorbed. Each fragment is alone in its cell on a clean face, where a film that grows is crowded and rough. Energies are electronic, with no zero-point energy unless they say so. The slab is Al72Ru54, with its lowest 72 atoms held, in a cell of 1.61 nm² by 25 Å, with a dipole correction. Its k-mesh is 2×2 shifted for structures and 3×3 for energies, which are extrapolated from a Gaussian smearing of 0.2 eV. Each energy had a search for lower electronic states. rev-vdW-DF2's also tested for a magnet, and the other methods have spin only where it found one. Wavenumbers are with the slab held still, so by the reduced mass the stretch of a bond to one of its atoms is too low, by up to about half where that atom is much the lighter. Reactants and products are each at their lowest found, and apart, from runs that aren't among those timed here. Atoms count as bonded within 1.22 times the sum of their covalent radii plus 0.1 Å, and hollows of different stacking aren't told apart.", "search": "The learned potential PET-MAD began 32 scans, and refined the lowest, which it also tried at 24 other places. Another learned potential climbed from 32 copies of the lowest tops. DFT tried 2 of the lowest paths, and a lower one may exist. Moves between sites and conformers are taken to be faster than the step. One calculator jumped between all these structures, which is the likely cause of any warning on its trajectory's energy.", "known_errors": ["Against 15 barriers of small molecules on Ru, Rh, Ir and NiAl, derived from measurements (three are those of functionals that match molecular beams, one of them RPBE), the mean absolute error was 0.41 eV (46% of the mean size) in rev-vdW-DF2, 0.50 (55%) in r²SCAN+rVV10, 0.35 (39%) in optB88-vdW and 0.16 (18%) in RPBE. On average rev-vdW-DF2 put the 7 from the gas 0.56 eV (77%) too low, the 5 splittings on the surface 0.29 eV (31%) too low and the 3 recombinations 0.28 eV (22%) too high. In rev-vdW-DF2, 29 differences between them of over 0.2 eV (0.87 on average) were 58% off, and 86% had the right sign. So rev-vdW-DF2 missed our pass mark (0.2 eV and 25%, with differences under 50% off and 85% right in sign). RPBE met it. Trends between faces are barely tested. No measured case had a halogen, a precursor or a large ligand, or was on Mo or a silicide.", "In all 26 whole reactions that were checked against tabulated enthalpies (of metal halides, carbonyls and RuO₄), all four methods put the way from the gaseous precursor to the film too far uphill, by a mean 1.6 to 1.9 eV a molecule (47% to 57% of the mean size). Their spread doesn't show this error, and how it's shared among the steps is unknown.", "A random 162 steps were searched again on PET-MAD alone, about three times as hard and from another seed. In rev-vdW-DF2 its top was over 0.1 eV lower (about 14% of a typical barrier) in 24, and that much higher in 11. Only 10 of the lower ones were converged saddles that lead to the products, and those were at most 0.5 eV lower.", "As a test of the program alone, VASP made r²SCAN+rVV10 single points on the same structures for 1099 steps of smaller fragments without spin. Its barriers differed from our DFT code's by a mean 0.004 eV (0.6% of their mean size), and by at most 0.03."], "outcome": "The top is a saddle that was converged on DFT's forces, with a negative curvature along its mode. DFT relaxations from its two sides gave the structures before and after it. Those could stop at 0.05 eV/Å, so either may be a shelf and no true minimum.", "top_above_the_reactants_eV": {"rev-vdW-DF2": 0.45, "r²SCAN+rVV10": 0.5, "optB88-vdW": 0.42, "RPBE": 0.35, "range": "0.15 eV, 35% of their mean size (0.08 eV without RPBE)"}, "reaction_energy_eV": {"rev-vdW-DF2": -0.75, "r²SCAN+rVV10": -0.66, "optB88-vdW": -0.77, "RPBE": -0.97, "range": "0.31 eV, 39% of their mean size (0.11 eV without RPBE)", "signs": "agree"}, "rates": {"about": "By transition-state theory, at kT/h over the highest in free energy of the top and the two sides, with no tunnelling, diffusion or count of equivalent paths. Where two fragments meet, a constant is per site, and is to be multiplied by both coverages. The adsorbate's atoms vibrate harmonically on a rigid slab, with imaginary modes and those under 50 cm⁻¹ raised to that, which understates the entropy of what is loosely bound.", "°C": [200, 300, 400], "forward": {"rev-vdW-DF2_zero_point_change_to_the_top_eV": -0.05, "rev-vdW-DF2_prefactor_over_the_top_at_300_°C_per_s": "1.6e+13", "log10_rate_constant_per_s": {"rev-vdW-DF2": [8.9, 9.7, 10.3], "r²SCAN+rVV10": [8.4, 9.3, 9.9], "optB88-vdW": [9.3, 10.0, 10.5], "RPBE": [9.9, 10.6, 11.0], "range": [1.5, 1.3, 1.1], "range_without_RPBE": [0.9, 0.7, 0.6]}}, "backward": {"rev-vdW-DF2_zero_point_change_to_the_top_eV": 0.0, "rev-vdW-DF2_prefactor_over_the_top_at_300_°C_per_s": "5.7e+12", "log10_rate_constant_per_s": {"rev-vdW-DF2": [0.0, 2.2, 3.8], "r²SCAN+rVV10": [0.4, 2.6, 4.1], "optB88-vdW": [0.1, 2.3, 3.9], "RPBE": [-1.4, 1.1, 2.8], "range": [1.8, 1.5, 1.3], "range_without_RPBE": [0.4, 0.4, 0.3]}}}, "in_rev-vdW-DF2": {"apart": {"Ru(CH2C(CH)CH2)(CO)3*": "Ru to 4 Al; C to 1 Al (×4)", "Ru(CO)3*": "Ru to 4 Al and 1 Ru", "CH2C(CH)CH2*": "C to 2 Al; C to 1 Al (×2)"}, "along_the_path": {"before": {"eV_against_the_top_on_the_structures_mesh": -0.13, "parting_Ru1–C2_Å": 2.38, "bonded": "Ru to 4 Al; C to 1 Al (×3)"}, "top": {"eV_against_the_top_on_the_structures_mesh": 0.0, "parting_Ru1–C2_Å": 2.92, "bonded": "Ru to 4 Al; C to 1 Al (×4)"}, "after": {"eV_against_the_top_on_the_structures_mesh": -0.98, "parting_Ru1–C2_Å": 4.11, "bonded": "Ru to 4 Al and 1 Ru; C to 2 Al; H to 1 Al; C to 1 Al (×3)"}}, "at_the_top": {"bonds_to_the_slab_Å": {"Ru1–Al(s)": [2.75, 2.78, 2.8, 2.87], "C2–Al(s)": [2.0], "C5–Al(s)": [2.11], "C8–Al(s)": [2.17], "C15–Al(s)": [2.51]}, "own_bonds_Å": {"C2–C4": 1.44, "C4–C5": 1.44, "C4–C8": 1.47, "Ru1–C11": 1.92, "C11–O12": 1.16, "Ru1–C13": 1.92, "C13–O14": 1.16, "Ru1–C15": 1.88, "C15–O16": 1.17}, "bader_charge_e": -2.88, "bader_charges_e": {"Ru1": -0.01, "C2": -0.79, "C4": -0.01, "C5": -0.51, "C8": -0.53, "C11": 0.81, "O12": -1.13, "C13": 0.81, "O14": -1.13, "C15": 0.69, "O16": -1.12}, "work_function_eV": {"clean": 3.39, "with_it": 4.26}, "largest_move_of_a_slab_atom_Å": 0.3, "wavenumbers_cm-1": "121i 40 45 63 65 79 99 106 112 131 139 194 317 322 330 349 367 376 449 455 459 464 501 504 523 548 622 652 687 711 826 876 918 1004 1019 1060 1247 1303 1408 1436 1881 1917 1943 2946 2980 3001 3009 3088", "structure_Å": "Ru1 0.00 0.00 1.92; C2 2.90 0.35 1.86; H3 2.89 1.37 2.28; C4 4.01 -0.47 2.26; C5 3.93 -1.90 2.23; H6 4.78 -2.42 2.69; H7 2.96 -2.33 2.51; C8 5.36 0.11 2.30; H9 5.38 1.18 2.54; H10 6.05 -0.45 2.95; C11 0.34 1.62 2.88; O12 0.52 2.54 3.57; C13 0.46 -1.58 2.89; O14 0.68 -2.49 3.59; C15 -1.77 -0.08 2.53; O16 -2.75 -0.13 3.17; Al(s) -0.10 2.06 0.10; Al(s) -2.18 -0.02 0.06; Al(s) -0.07 -2.10 0.10; Al(s) 2.10 0.01 0.06; Al(s) 4.08 -2.18 0.15; Al(s) 6.14 -0.01 0.28"}}, "notes": ["Whatever has over nine atoms other than H is in a wider cell than the rest. Each energy is taken against its own cell's clean slab."], "run_times": ["a search for a fragment's poses with the learned potential PET-MAD (142 atoms): 1,430 s on 16 vCPUs (AMD EPYC).", "a search for a step's saddles with the learned potential PET-MAD (142 atoms): 1,050 s on 16 vCPUs (AMD EPYC).", "rev-vdW-DF2 search for a saddle and its ends in our DFT code, with the learned potential PET-MAD choosing the steps, 2 runs (142 atoms): 959 to 1,136 s each on 16 vCPUs (AMD EPYC).", "rev-vdW-DF2 relaxation of a slab in our DFT code (126 atoms): 84 s on 16 vCPUs (AMD EPYC).", "rev-vdW-DF2 single point on a slab in our DFT code, with a search for lower electronic states, 3 runs (126 to 142 atoms): 44 to 513 s each on 16 vCPUs (AMD EPYC).", "r²SCAN+rVV10 single point on a slab in our DFT code, with a search for lower electronic states, 2 runs (126 to 142 atoms): 194 to 270 s each on 16 vCPUs (AMD EPYC).", "optB88-vdW single point on a slab in our DFT code, with a search for lower electronic states, 2 runs (126 to 142 atoms): 91 to 113 s each on 16 vCPUs (AMD EPYC).", "RPBE single point on a slab in our DFT code, with a search for lower electronic states, 2 runs (126 to 142 atoms): 62 to 85 s each on 16 vCPUs (AMD EPYC).", "searches for saddles and their ends with a learned potential, and not DFT (142 atoms): 13 s on one shared H100.", "rev-vdW-DF2 force constants of an adsorbate by finite differences in our DFT code, 3 runs (142 atoms): 1,113 to 1,204 s each on 16 vCPUs (AMD EPYC)."]}